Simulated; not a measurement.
{"formula": "Cu4Zn5Si", "space_group": "C2/m", "property": "relaxed structure and formation energy", "method": {"name": "r²SCAN", "program": "dft", "known_error": "On alloys and other crystals with few anions or none in our tests, it missed measured formation enthalpies by 0.05 eV per atom and volumes by 1.5% on average. Its competing phases and elements may have used any of our builds. Put on one zero, their energies agreed within 0.13 meV per atom in nine of ten, but about one magnetic run in fifty ended in another state."}, "notes": ["A learned potential took the relaxation's first steps, and DFT finished it. No distortion of lower symmetry was looked for, except any that an order of spins or orbitals brings, so the crystal may be unstable against one.", "The hull is built from a list of measured and predicted phases of these elements, in the same method. Most of those were relaxed by a learned potential and then loosely by DFT, which in a few left the potential's cell as it was.", "In our tests the cohesive energies of 22 transition metals missed by 0.4 eV per atom on average, and a compound carries its elements' errors in proportion.", "The states at the Fermi level are averaged over about 0.1 eV.", "A label such as Cu1 counts that element's sites, in the structure's order.", "The formation energy is relative to fcc Cu, hcp Zn and diamond Si.", "Our list of phases has no other structure of this formula, so none was compared."], "values": {"formation_energy_eV_per_atom": -0.022, "energy_above_hull_meV_per_atom": 89, "cohesive_energy_eV_per_atom": 2.78, "band_gap_eV": 0.0, "states_at_fermi_level_per_eV_per_atom": 0.26, "unenhanced_sommerfeld_coefficient_mJ_per_K2_per_mol_of_atoms": 0.62, "density_g_per_cm3": 7.49, "volume_Å3_per_atom": 13.5, "magnetic_order": "none", "dimensions_of_bonding": 3, "is_polar": false, "nearest_neighbours_Å": {"Cu–Si": 2.39, "Cu–Zn": 2.47}, "neighbours": {"Cu1": "1 Si at 2.43 Å, 7 Zn at 2.52 to 2.66 Å and 4 Cu (2 at 2.62 and 2 at 2.63 Å) [cuboctahedron]", "Cu2": "2 Si at 2.39 Å, 6 Zn at 2.47 to 2.60 Å and 3 Cu (2 at 2.62 and 1 at 2.83 Å)", "Zn1": "6 Cu (2 at 2.54 and 4 at 2.56 Å), 4 Zn at 2.70 Å and 2 Si at 3.07 Å", "Zn2": "5 Cu at 2.47 to 2.66 Å, 3 Zn (1 at 2.52 and 2 at 2.60 Å) and 2 Si at 2.86 Å", "Zn3": "5 Cu (1 at 2.52, 2 at 2.54 and 2 at 2.64 Å) and 5 Zn (1 at 2.52, 2 at 2.60 and 2 at 2.70 Å)", "Si": "6 Cu (4 at 2.39 and 2 at 2.43 Å) and 6 Zn (4 at 2.86 and 2 at 3.07 Å)"}, "shortest_distances_of_other_pairs_Å": {"Si–Si": 3.87}, "lowest_mixture_of_other_formulas": [{"formula": "Cu5Zn8", "space_group": "I-43m", "share_of_atoms": 0.812, "formation_energy_eV_per_atom": -0.126, "structure_is_from": "the Materials Project"}, {"formula": "Cu4Si", "space_group": "P2_13", "share_of_atoms": 0.109, "formation_energy_eV_per_atom": -0.081, "structure_is_from": "our own calculations"}, {"formula": "Si", "share_of_atoms": 0.078}], "energy_above_that_mixture_meV_per_atom": 89}, "structure": {"cell": {"a": 12.826, "b": 3.865, "c": 6.147, "beta": 117.63}, "sites": [["Cu", "4i", 0.1718, 0, 0.4297], ["Cu", "4i", 0.4844, 0, 0.7131], ["Zn", "2a", 0, 0, 0], ["Zn", "4i", 0.3176, 0, 0.2624], ["Zn", "4i", 0.3349, 0, 0.87], ["Si", "2c", 0, 0, 0.5]], "relaxed_in": "r²SCAN", "before_relaxation": {"source": "a calculated one from the Alexandria database", "space_group": "C2/m", "cell": {"a": 13.032, "b": 3.945, "c": 6.207, "beta": 117.76}, "sites": [["Cu", "4i", 0.1715, 0, 0.4314], ["Cu", "4i", 0.485, 0, 0.7082], ["Zn", "2a", 0, 0, 0], ["Zn", "4i", 0.3139, 0, 0.255], ["Zn", "4i", 0.337, 0, 0.8688], ["Si", "2c", 0, 0, 0.5]]}}, "notes_on_the_results": {"notes": ["No lower state came from starting with parallel spins."]}, "run_times": {"relaxation_and_ground_state": ["The learned potential PET-MAD, first guess at the structure, which DFT may not use (10 atoms): 17 s on 4 vCPUs (AMD EPYC).", "r²SCAN single point, 2 runs (10 atoms): 21 s (64 k-points, spin-polarised) and 21 s (243 k-points, light settings) on 4 vCPUs (Intel Xeon).", "r²SCAN single point, 3 runs (10 atoms): from 6 s (648 k-points) to 7 s (243 k-points, spin-polarised, light settings) on 16 vCPUs, summing to 19 s.", "r²SCAN relaxation, 2 runs (10 atoms, 6 steps): 15 s (648 k-points) and 20 s (288 k-points) on 16 vCPUs.", "r²SCAN single point with band energies (10 atoms, 320 k-points, bands at 414 k-points): 18 s on 16 vCPUs (Intel Xeon).", "Together these used 23 vCPU-minutes."]}}